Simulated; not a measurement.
{"formula": "La2H5", "space_group": "I4_1/amd", "property": "orbital make-up of the electronic states", "method": {"name": "r²SCAN, with Löwdin's projections of the states", "program": "our DFT code", "known_error": "In our tests on 61 crystals, our DFT code and VASP agreed within 0.05 eV on a centre and 1 point on a share nine times in ten, but another choice of orbitals often changes a share by 10 to 60% of itself, and typically moves a centre by 0.1 eV, or by 0.3 for an early metal's d and 0.7 for a metal's p."}, "notes": ["Our DFT code projects the states on free atoms' orbitals, made orthogonal by Löwdin's method, and our own script averages over energy, so counts and shares are approximate.", "A shell's centre is the mean energy of the middle 80% of its filled states, over all its element's atoms, and its marks are the means around their 10% and 90% points. Its count includes its share of the bonds, so a formally empty shell has one too.", "Energies are from the Fermi level, and states are counted down to −12 eV, or −17 for La 5d. A shell may have gaps between its marks, so its centre is a mean and needn't be a level. Weight in a distant band can pull a mark far out, and the centre too.", "Densities of states are of both spins, and are converged to about 5%, except beside narrow peaks and in dips. Those at the Fermi level are averaged over about 0.1 eV, so beside a steep edge they take in its tail.", "The rest of the states lies in shells that aren't named, such as most elements' outer s, or in no orbital, as between the atoms. Most metals' empty p shells aren't projected on, so their neighbours' counts and shares take in part of that weight.", "The d shell of La is wide enough to take in part of the neighbours' states, so its weight in the filled states and at the Fermi level can be too high.", "The f shell of La is empty in the free atom, so its count is mixed in from other states, and its weight in the filled states and at the Fermi level depends much on the projection."], "values": {"filled_shells": {"La 5d": {"electrons_per_atom": 1.9, "centre_eV": -3.95, "lower_mark_eV": -5.5, "upper_mark_eV": -0.5}, "La 4f": {"electrons_per_atom": 0.2, "centre_eV": -3.29, "lower_mark_eV": -4.8, "upper_mark_eV": -0.3}, "H 1s": {"electrons_per_atom": 1.1, "centre_eV": -4.55, "lower_mark_eV": -5.9, "upper_mark_eV": -3.3}}, "states_at_the_fermi_level_per_eV_per_atom": 0.17, "mean_states_per_eV_per_atom_in_ranges_from_the_fermi_level": {"−1.5 to 0 eV": 0.095, "−0.3 to 0 eV": 0.14, "0 to 0.3 eV": 0.24, "0 to 1.5 eV": 0.56}, "shares_at_the_fermi_level_percent": {"La 5d": 77, "La 4f": 14, "H 1s": 3, "the rest": 6}, "states_at_the_fermi_level_per_eV_per_atom_of_its_element": {"La 5d": 0.45, "La 4f": 0.083, "H 1s": 0.007}}, "structure": {"origin_choice": 2, "cell": {"a": 5.593, "c": 11.325}, "sites": [["La", "8e", 0, 0.25, 0.1209], ["H", "4a", 0, 0.75, 0.125], ["H", "16f", 0.2695, 0, 0]], "relaxed_in": "r²SCAN", "starting_structure": "a calculated one from the Materials Project"}, "ground_state": {"method": "r²SCAN", "program": "our DFT code", "energy_above_hull_meV_per_atom": 0, "magnetic_order": "none"}, "notes_on_the_results": {"notes": ["Within 1.5 eV of the Fermi level the density of states, per eV and atom and averaged over about 0.1 eV, is highest (1.89) at the upper end of that range. Unaveraged, it is under 0.002, as in a gap or a very light band, from about −2.78 to −1.48 eV.", "The remaining notes are on the crystal's structure and ground state.", "The crystal's relaxation began in space group I4_1md with 14 atoms in the primitive cell, and ended within 0.03 Å of the higher symmetry of space group I4_1/amd."]}, "run_times": {"this_property": ["Our DFT code, r²SCAN single point with density of states (14 atoms, 7×7×7 k-mesh, 13×13×13 k-mesh for the density of states): 12 s on 16 vCPUs (AMD EPYC)."]}}